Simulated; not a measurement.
{"formula": "Mg3Sb", "space_group": "Pm-3m", "property": "Bader charges", "method": {"name": "r²SCAN, with Bader's analysis of the density", "program": "our DFT code", "known_error": "In our tests on over 100 crystals, our DFT code's and VASP's mean charges of an element differed by 0.01 e in the median, and by about 0.3 e at most, in perchlorates, where our DFT code's match a calculation with all the electrons."}, "notes": ["A Bader charge is not an oxidation state: in a salt it's usually smaller, and in an alloy it also counts how the atoms share the space.", "Our own script averages the atoms' charges, and gives any maximum of the density on a bond between two like atoms of a non-metal or metalloid to those atoms.", "Electrons between the atoms, as in an electride, count as an atom's unless the density has a maximum there.", "The values leave out spin–orbit coupling."], "caution": "The crystal's structure or ground state is in some doubt; see the notes after the results.", "values": {"mean_charges_e": {"Mg": 0.97, "Sb": -2.91}, "mean_basin_volumes_Å3": {"Mg": 12.5, "Sb": 51.8}}, "structure": {"cell": {"a": 4.472}, "sites": [["Mg", "3c", 0, 0.5, 0.5], ["Sb", "1a", 0, 0, 0]], "relaxed_in": "r²SCAN", "starting_structure": "a calculated one from the Alexandria database"}, "ground_state": {"method": "r²SCAN", "program": "our DFT code", "energy_above_hull_meV_per_atom": 135, "magnetic_order": "none"}, "notes_on_the_results": {"notes": ["The remaining notes are on the crystal's structure and ground state.", "Learned potentials relaxed some other structures of this formula and put them higher, and DFT didn't calculate them, so one may still be lower."]}, "run_times": {"this_property": ["Our DFT code, r²SCAN single point with Bader charges (4 atoms, 2,916 k-points): 9 s on 4 vCPUs (Intel Xeon)."]}}